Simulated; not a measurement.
{"formula": "Zn3As2", "space_group": "P4_2/nmc", "property": "relaxed structure and ground state", "method": {"name": "vdW-DF2", "program": "VASP 6.6.1", "in_general": "The crystal is relaxed with density functional theory in VASP, a plane-wave PAW code, using vdW-DF2, a nonlocal van der Waals functional, with spin. DFT starts from a learned potential's guess (PET-MAD or PET-OMat) where that lies near the starting structure, and from the starting structure too where the guess goes far. A few collinear magnetic orders are tried wherever a moment survives, and the relaxation keeps the starting symmetry unless such an order lowers it. All this is at 0 K, for perfectly ordered crystals, without zero-point energy, spin–orbit coupling or a Hubbard U. VASP gives the energies, forces and stresses, and our own optimiser moves the atoms and the cell, with the stress corrected for the finite cutoff."}, "structure": {"origin_choice": 2, "cell": {"a": 8.778, "c": 12.624}, "sites": [["Zn", "8g", 0.25, 0.0449, 0.1448], ["Zn", "8g", 0.25, 0.504, 0.4185], ["Zn", "8g", 0.25, 0.5425, 0.8449], ["As", "4c", 0.75, 0.25, 0.0158], ["As", "4d", 0.25, 0.25, 0.5059], ["As", "8f", 0.0071, 0.9929, 0.25]], "relaxed_in": "vdW-DF2", "starting_structure": "a calculated one from the Materials Project", "before_relaxation": {"space_group": "P4_2/nmc", "origin_choice": 2, "cell": {"a": 8.327, "c": 11.736}, "sites": [["Zn", "8g", 0.25, 0.0304, 0.1362], ["Zn", "8g", 0.25, 0.5032, 0.3962], ["Zn", "8g", 0.25, 0.528, 0.8601], ["As", "4c", 0.75, 0.25, 0.0033], ["As", "4d", 0.25, 0.25, 0.4963], ["As", "8f", 0.0023, 0.9977, 0.25]]}}, "values": {"volume_Å3_per_atom": 24.32, "density_g_per_cm3": 4.73, "formation_energy_eV_per_atom": -0.192, "band_gap_eV": 0.0, "magnetic_order": "none"}, "notes_on_the_results": {"notes": ["Relaxed Zn₃As₂: space group P4_2/nmc, 40 atoms in the primitive cell, 24.32 Å³ per atom, 4.73 g/cm³", "Neighbours: Zn1 has 4 As (1 at 2.51, 2 at 2.55 and 1 at 3.29 Å) [ZnAs₄, with angles of 98, 100, 113 and 119°]. Zn2 has 4 As (1 at 2.48, 1 at 2.49 and 2 at 3.01 Å, the nearest two 124° apart) [ZnAs₄ tetrahedron, uneven bonds, angles 90 to 124°]. Zn3 has 4 As (1 at 2.53, 2 at 2.59 and 1 at 3.27 Å) [ZnAs₄ tetrahedron, uneven bonds, angles 98 to 121°]. As1 has 6 Zn (2 at 2.48, 2 at 2.53 and 2 at 3.29 Å). As2 has 6 Zn (2 at 2.49, 2 at 2.51 and 2 at 3.27 Å). As3 has 6 Zn (2 at 2.55, 2 at 2.59 and 2 at 3.01 Å). The shortest Zn–Zn distance is 3.46 Å.", "The strongest bonds, judged by their lengths, form layers, and the shortest contact between those is Zn–As at 3.01 Å. The longer bonds between the layers would make it count as three-dimensional if all were about 0.1 Å shorter, so calling it layered says little about how firmly the layers hold.", "Formation energy: −0.192 eV per atom, from hcp Zn (space group P6_3/mmc) and grey As (space group R-3m).", "Magnetism: no moments. No lower state came from starting with parallel spins.", "Band gap (vdW-DF2): none, as the valence and conduction bands overlap, by at least 0.04 eV. The density of states at the Fermi level, averaged over about 0.1 eV, is under 0.02 per eV per atom."]}, "run_times": {"this_calculation": ["The learned potential PET-MAD, first guess at the structure, which DFT may not use (40 atoms): 9 s on 4 vCPUs (AMD EPYC).", "VASP, vdW-DF2 single point, 3 runs (40 atoms, light settings): from 3.4 min (8 k-points, spin-polarised) to 16 min (36 k-points, spin-polarised) on 32 vCPUs (AMD EPYC), summing to 24 min.", "The learned potential PET-OMat, finite-difference Hessian to precondition DFT's relaxation, 3 runs (40 atoms): 14 to 15 s each on 4 vCPUs (AMD EPYC), summing to 44 s.", "VASP, vdW-DF2 relaxation, 3 runs (40 atoms): from 23 min (36 k-points, 3 steps) to 65 min (36 k-points, 10 steps) on 32 vCPUs (AMD EPYC), summing to 2.2 h.", "VASP, vdW-DF2 single point with band energies (40 atoms, 64 k-points, bands at 119 k-points): 58 min on 32 vCPUs (Intel Xeon).", "Together these used 115 vCPU-hours."]}}